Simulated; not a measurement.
{"formula": "BaCu9Sn4", "space_group": "I4/mcm", "property": "Bader charges", "method": {"name": "r²SCAN, with Bader's analysis of the density", "program": "our DFT code", "known_error": "In our tests on over 100 crystals, our DFT code's and VASP's mean charges of an element differed by 0.01 e in the median, and by about 0.3 e at most, in perchlorates, where our DFT code's match a calculation with all the electrons."}, "notes": ["A Bader charge is not an oxidation state: in a salt it's usually smaller, and in an alloy it also counts how the atoms share the space.", "Our own script averages the atoms' charges, and gives any maximum of the density on a bond between two like atoms of a non-metal or metalloid to those atoms.", "Electrons between the atoms, as in an electride, count as an atom's unless the density has a maximum there.", "The values leave out spin–orbit coupling."], "structure": {"cell": {"a": 8.674, "c": 12.498}, "sites": [["Ba", "4a", 0, 0, 0.25], ["Cu", "4d", 0, 0.5, 0], ["Cu", "16k", 0.0554, 0.2051, 0], ["Cu", "16l", 0.1075, 0.6075, 0.3263], ["Sn", "16l", 0.1844, 0.6844, 0.1242]], "relaxed_in": "r²SCAN", "starting_structure": "a calculated one from the Materials Project"}, "values": {"mean_charges_e": {"Ba": 1.23, "Cu": -0.15, "Sn": 0.03}, "mean_basin_volumes_Å3": {"Ba": 25.0, "Cu": 14.1, "Sn": 20.9}}, "ground_state": {"method": "r²SCAN", "program": "our DFT code", "energy_above_hull_meV_per_atom": 0, "magnetic_order": "none"}, "run_times": {"this_property": ["Our DFT code, r²SCAN single point with Bader charges (28 atoms, 200 k-points): 35 s on 16 vCPUs (AMD EPYC)."]}}